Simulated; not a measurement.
{"formula": "RbH2PO4", "space_group": "I-42d", "property": "the elastic constants, and the bulk, shear and Young's moduli", "method": {"name": "small strains, starting from the crystal as relaxed in revPBE", "program": "our DFT code", "run_in": "revPBE", "as_run": ["Our DFT code strained the relaxed crystal, in revPBE."], "in_general": "The cell is strained slightly along each independent direction, its atoms are relaxed, and the elastic constants are read from the stresses, in the ground state's own method and magnetic order. The moduli are Hill's means for a dense polycrystal at 0 K. They say how a perfect crystal gives at first, and nothing of when it yields or breaks. Our DFT code, VASP or ABINIT gives the forces and stresses, and our own scripts fit the constants to them. Outside our DFT code they also relax the atoms, and they correct VASP's stress for its cutoff.", "caveats": ["In the real crystal, the H of each of the shortest hydrogen bonds lies in one of two places at random. Here it lies midway between them."]}, "notes": ["Our DFT code strained the relaxed crystal, in revPBE."], "caution": "Some of these results are doubtful; see the notes after them.", "values": {"bulk_modulus_in_GPa": null, "shear_modulus_in_GPa": null, "Young's_modulus_in_GPa": null}, "structure": {"cell": {"a": 7.872, "c": 7.542}, "sites": [["Rb", "4a", 0, 0, 0], ["H", "8d", 0.3761, 0.25, 0.125], ["P", "4b", 0, 0, 0.5], ["O", "16e", 0.0962, 0.6313, 0.8694]], "relaxed_in": "revPBE", "starting_structure": "a calculated one from the Materials Project"}, "notes_on_the_results": {"notes": ["Stiffness: a strain of about 1% moves atoms by up to 0.29 Å, and that cell ends about 16 meV per atom below the relaxed crystal. So the crystal is unstable, or only a small barrier keeps it from a lower structure, and there are no reliable elastic constants. Atoms of the site H move furthest, one of them roughly along b, under the strain ε₃ = +1%, ε₆ = −1.5% (x along a and y in the plane of a and b).", "A linear fit to the stresses all the same gives, in GPa, C₁₁ = 50.4, C₁₂ = −12.0, C₁₃ = 13.0, C₃₃ = 37.8, C₄₄ = 6.9, C₆₆ = 9.6 (atoms relaxed under strains of about 1%, x along a and y in the plane of a and b). Hill's mean of those gives a bulk modulus of 18.3 GPa and a shear modulus of 11.3 GPa. These numbers may be far off, and don't count as results.", "That fit includes the lower structure's stress, so its numbers aren't this crystal's."]}, "run_times": {"this_calculation": ["Our DFT code, revPBE relaxation in a fixed cell for the elastic constants, 2 runs (16 atoms, 72 k-points): 48 s (23 steps) and 58 s (18 steps) on 16 vCPUs (AMD EPYC).", "Our DFT code, revPBE relaxation in a fixed cell for the elastic constants, 2 runs (16 atoms, 72 k-points): 1.9 min (18 steps) and 2.2 min (23 steps) on 4 vCPUs (AMD EPYC).", "Together these used 44 vCPU-minutes."]}}